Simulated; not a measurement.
{"formula": "Ba(NH3)2S2", "space_group": "P-1", "property": "spin–orbit splittings at the band edges", "method": {"name": "r²SCAN with spin–orbit coupling", "program": "dft", "known_error": "In our tests on 11 semiconductors with no atom heavier than tellurium, r²SCAN's split-off energies were typically 5% under the measured ones (in Carrier and Wei, arXiv:cond-mat/0403409), while its gaps are usually too narrow, and its spin splittings have had only one test against measurement (Sakano et al., arXiv:1205.3005)."}, "notes": ["The bands, and so the gap, were made self-consistent with spin–orbit coupling, with no atom moved.", "The crystal has an inversion, which with time reversal keeps every level twofold, so no band's spins are split.", "Coordinates of k are in the reciprocal axes of the conventional cell.", "The remaining notes are on the crystal's structure and ground state.", "The gap in r²SCAN+rVV10 is typically 20 to 30% too narrow, by our tests."], "structure": {"cell": {"a": 4.398, "b": 4.39, "c": 7.769, "alpha": 72.56, "beta": 82.13, "gamma": 89.91}, "sites": [["Ba", "1a", 0, 0, 0], ["N", "2i", 0.1934, 0.1951, 0.5955], ["H", "2i", 0.1566, 0.3377, 0.4708], ["H", "2i", 0.2446, -0.0223, 0.5812], ["H", "2i", 0.3881, 0.2828, 0.6245], ["S", "2i", 0.4533, 0.4141, 0.1437]], "relaxed_in": "r²SCAN+rVV10", "starting_structure": "a calculated one from the Alexandria database"}, "values": {"r²SCAN_gap_without_the_coupling_eV": 2.22, "r²SCAN_gap_with_the_coupling_eV": 2.22, "valence_top_at": "zone-boundary point k = (0, 0.5, 0.5)", "conduction_bottom_at": "zone-boundary point k = (0, 0, 0.5)", "valence_spin_splitting_meV": 0, "valence_spin_splitting_coefficient_α_eV_Å": 0, "conduction_spin_splitting_meV": 0, "conduction_spin_splitting_coefficient_α_eV_Å": 0}, "ground_state": {"method": "r²SCAN+rVV10", "program": "dft", "energy_above_hull_meV_per_atom": 12, "magnetic_order": "none"}, "notes_on_the_results": {"notes": ["Without the coupling, neither edge is a threefold level that lies clear of the other bands, so no split-off energy is given."]}, "run_times": {"this_property": ["r²SCAN single point (11 atoms, 72 k-points): 10 s on 4 vCPUs (Intel Xeon).", "r²SCAN single point (11 atoms, 280 k-points): 4 s on 16 vCPUs (AMD EPYC).", "r²SCAN single point with band energies (11 atoms, 72 k-points, bands at 250 k-points): 16 s on 16 vCPUs (Intel Xeon).", "r²SCAN single point with band energies (11 atoms, 72 k-points, bands at 44 k-points): 20 s on 4 vCPUs (Intel Xeon).", "r²SCAN+SOC single point with band energies (11 atoms, 72 k-points, with a search for the band edges over many further k-points): 21 s on 16 vCPUs (Intel Xeon).", "Together these used 13 vCPU-minutes."]}}